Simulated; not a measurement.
{"property": "binding of a point defect to a dislocation", "host": "GaP", "host_structure": "zinc-blende", "dislocation": "30° Shockley partial", "burgers_vector": "1/6⟨112⟩, 2.23 Å long", "line": "⟨110⟩", "glide_plane": "{111}", "core": "Ga core", "form": "glide set, with its core atoms paired along the line", "defect": "interstitial O", "series": ["Interstitials at the 30° Shockley partial (Ga core) in GaP, by defect", "Interstitial O at the dislocations of GaP, by dislocation"], "definition": "The defect's energy in the perfect crystal less that at its best place found at the core, each over the same cell without it, so that a positive value means attraction. The defect is defined by the atoms added and removed, and may take any shape. The main value has the Fermi level at the middle of each method's own gap, and on each side the charge that HSE06 makes stable there, among those found. The cores' own bands keep their filling.", "cell": "A periodic cell of 576 atoms, 15.4 Å long along the line, has two straight dislocations of opposite sign, joined by a ribbon of intrinsic stacking fault. Each lies 19 Å from the nearest other, and the cell was strained to cancel its mean stress, except along the line. The two cores are chemically unlike, and can carry opposite charges, which shifts each one's electrostatic potential. One dislocation takes the defect.", "method": "Plane-wave PAW DFT in our DFT code, at 0 K, with no vibrations or spin–orbit coupling. Every run has a cutoff of 330 eV (the middle of its fade, and below the program's default for many elements) and Gaussian smearing of 0.01 eV. r²SCAN relaxed the structures, at its own lattice. The values in HSE06 and a dielectric-dependent r²SCAN hybrid (10.7% exact exchange, which is 1/ε∞ in r²SCAN) are single points on those. Each supercell's energy follows our DFT code's search for lower electronic states, magnetic ones included. The reference is a perfect supercell of 576 atoms with the same length along the line. Forces are under 0.02 eV/Å, at the k-point (¼, ¼, ¼). Charged cells have Kumagai and Oba's correction, with r²SCAN's static permittivity (a mean of 11.4), and the two cells are aligned by the potential at the atoms farthest from the cores. A charge counts only where our own test finds its carriers bound to the defect, and not spread through the cell or along a core. A carrier that only a hybrid's own relaxation would trap is missed.", "search": "At the core the learned potential PET-MAD made 96 relaxations, from unlike hollows and other places and from random leaps. At each charge of the main search another learned potential relaxed 76 starts. In 104 more in all, the interstitial had changed places with a near atom. DFT relaxed 18 structures: the lowest of those, and at other charges its own lowest and some with a bond opened. The perfect crystal was searched likewise, with 9 in DFT.", "known_errors": "This kind of calculation missed its small check against measurements. In Si, r²SCAN binds neutral O 44% and neutral B 90% more strongly than measured, and neutral Au 53% more weakly, though measurements average over sites. A weaker check of sites, mostly against images of nitride alloys, passed with 9 of 10: in eight cases in GaN, AlN and diamond (four from one experiment) r²SCAN puts the solute on the observed side of the core, as its size alone would, and in GaN it picks the dislocation that gathers more Al, but not the one that gathers more Mg. Binding energies in other hosts, and the charge levels, are unchecked. In 15 repeats, a cell with 1.8 times the atoms changed r²SCAN's binding by 0.025 eV (3%) on average, and by up to 0.08 eV (20%) for a charged dopant in GaAs. In 5, a longer line changed it by 0.016 eV (1%) on average. In 29 random cases, two searches from different seeds, one twice as wide and neither with exchanges of atoms, gave main values within 0.05 eV in 25. For a vacancy and an interstitial in SiC they differed by 0.6 and 0.7 eV (19 and 66%). In 6 cases the energy at some charge differed by over 0.1 eV, so the other charges and the levels are less sure. On 67 bindings in 14 semiconductors, r²SCAN in VASP differed by 0.024 eV (2%) on average, and at most by 0.18 eV (43%), for Cu in InP. That leaves out five in which VASP ended in another spin state, and those in which it gave no value. In 58 tests of r²SCAN, PBEsol and RPBE on small cells, these settings gave forces within 0.5% of those at 600 eV with the default cores.", "charge": {"at_the_core": 0, "in_the_perfect_crystal": 0}, "binding_energy_eV": {"r²SCAN": 0.93, "HSE06": 0.92, "dielectric-dependent r²SCAN hybrid": 0.95}, "agreement": "All find attraction. They span 0.03 eV, or 3% of their mean size.", "by_charge": {"+2": {"r²SCAN at the core": "1 P + 1 Ga at 1.59–1.86 Å, 0.0 μB, but not stable while the clean core is neutral, so the core itself may hold these carriers", "r²SCAN in the perfect crystal": "not calculated"}, "+1": {"r²SCAN at the core": "1 P + 1 Ga at 1.59–1.86 Å, 1.0 μB, but not stable while the clean core is neutral, so the core itself may hold these carriers", "r²SCAN in the perfect crystal": "not calculated"}, "0": {"r²SCAN at the core": "1 P + 1 Ga at 1.58–1.87 Å, 0.0 μB", "r²SCAN in the perfect crystal": "1 P + 1 Ga at 1.57–1.82 Å, 0.0 μB", "binding_eV": {"r²SCAN": 0.93, "HSE06": 0.92}}, "−1": {"r²SCAN at the core": "not calculated", "r²SCAN in the perfect crystal": "4 Ga at 2.01–2.08 Å, 1.0 μB, and metastable, as freeing carriers to a band gains 1.31 eV"}, "−2": {"r²SCAN at the core": "changes the other dislocation's bonds, probably by passing carriers to it", "r²SCAN in the perfect crystal": "4 Ga at 2.04–2.05 Å, 0.0 μB"}}, "charge_levels": {"about": "Transitions between the charges that count, in eV above the perfect crystal's valence edge, so with no shallow, hydrogen-like ones. HSE06 has only the charges that r²SCAN makes stable, or nearly so, in or near its gap, at the core or in the crystal. The core's are given only within the window in which the clean core stays neutral, as judged by the clean array's bands and by opening a bond to trap two carriers.", "r²SCAN": {"crystal's_gap": 1.85, "in_the_perfect_crystal": {"0/−2": 1.68}, "window": [0.42, 1.47], "at_the_core": "none found", "binding_eV_with_the_Fermi_level_at_the_window's_ends": [0.93, 0.93]}, "HSE06": {"crystal's_gap": 2.23, "in_the_perfect_crystal": {"0/−2": 2.02}, "window": [0.71, 1.96], "at_the_core": "none found", "binding_eV_with_the_Fermi_level_at_the_window's_ends": [0.92, 0.92]}}, "by_place": {"about": "r²SCAN's binding at each unlike place that it relaxed, with the charge 0 there and in the perfect crystal.", "columns": ["x from the core's middle (Å)", "y", "the clean site's volume (% over the crystal's)", "nearest atoms", "binding (eV)"], "rows": [[-0.6, -2.6, 3.3, "1 P + 1 Ga at 1.58–1.87 Å", 0.93], [-0.6, -2.6, 4.9, "1 P + 1 Ga at 1.58–1.86 Å", 0.9], [0.7, 0.8, 2.1, "3 Ga at 1.83–2.14 Å", 0.86], [-0.5, 0.7, 1.2, "3 Ga at 1.82–2.17 Å", 0.85], [0.5, -2.5, 2.5, "1 P + 1 Ga at 1.59–1.86 Å", 0.7], [-0.6, 0.1, 2.1, "1 P + 1 Ga at 1.59–1.88 Å", 0.53], [-0.2, -4.4, 3.3, "1 P + 1 Ga at 1.59–1.84 Å", 0.44]]}, "structures_in_r²SCAN": {"about": "Of the main states. Atoms are given in Å from the guest, with z along the line, and at the core y normal to {111}. The crystal's nearest neighbours are 2.36 Å apart. An interstitial's clean site is the six nearest atoms of the clean cell. A Löwdin charge depends on its basis, and suits only a comparison of the two places.", "clean_core": {"period_ang": 7.71, "in_7.71_ang_of_line": {"rings_of_3_4_5_or_7_atoms": {"5": 3}, "atoms_without_their_four_usual_neighbours": {"Ga bonded to 1 Ga and 3 P": 2}}, "shortest_and_longest_bonds_ang": {"Ga–P": [2.32, 2.46], "Ga–Ga": [2.48, 2.48]}, "least_and_greatest_bond_angle_deg": [88, 128]}, "at_the_core": {"ang_from_the_core's_middle": 2.7, "side": "away from the extra half-plane (stretched)", "clean_site's_Voronoi_volume_percent_over_the_crystal's": 3.3, "electron's_potential_energy_at_the_clean_site_over_the_far_atoms'_eV": 0.1, "nearest_atoms": "1 P + 1 Ga at 1.58–1.87 Å", "host_atoms_that_moved_over_0.3_bonds": 0, "Lowdin_charge_e": -0.73, "moment_added_to_the_cell_muB": 0.0, "atoms": ["O 0.00 0.00 0.00", "P 0.34 -0.80 1.32", "Ga -1.28 0.14 -1.35", "Ga 2.57 -0.06 1.59", "P 0.09 -0.73 -2.99", "Ga -1.08 0.03 2.95", "P -1.48 2.45 -1.47", "Ga 2.34 0.02 -2.38", "Ga 0.14 -3.17 1.14", "Ga 0.62 3.34 -1.02", "P -1.26 2.35 2.44", "P 3.51 -0.83 -0.47", "P -3.40 -0.82 -1.08", "Ga 0.69 3.31 1.46", "P 2.55 2.36 -2.01", "Ga -2.52 3.09 0.55", "P 2.75 2.29 1.84", "Ga 0.08 -3.11 -2.78", "P 1.22 -3.93 -0.80"]}, "in_the_perfect_crystal": {"nearest_atoms": "1 P + 1 Ga at 1.57–1.82 Å", "host_atoms_that_moved_over_0.3_bonds": 0, "Lowdin_charge_e": -0.74, "moment_added_to_the_cell_muB": 0.0, "relaxation_volume_from_the_cell's_pressure_ang3": 12.5, "atoms": ["O 0.00 0.00 0.00", "P 0.22 1.50 0.42", "Ga 0.25 -1.74 0.46", "Ga -0.90 2.13 -1.52", "P 1.41 -2.21 -1.50", "P -2.04 -2.21 0.49", "Ga 2.51 1.98 0.48", "Ga -0.87 1.97 2.44", "P 1.39 -2.11 2.45", "P 0.24 1.12 -3.34", "P -3.05 1.12 -1.44", "Ga 0.25 -1.26 -3.33", "Ga -3.04 -1.26 -1.43", "P 3.57 1.09 -1.44", "P -3.06 1.09 2.40", "Ga 3.58 -1.29 -1.44", "Ga -3.07 -1.29 2.41"]}}, "run_times": ["r²SCAN relaxation of the host alone in the dipole's cell, with a search for lower electronic states, in our DFT code (576 atoms): 46 s on one H200.", "a search of a defect's sites and shapes, with the learned potential PET-MAD, 2 runs (576 atoms): 449 to 916 s each on 16 vCPUs (AMD EPYC).", "r²SCAN relaxation of the defect in the dipole's cell, with a search for lower electronic states, in our DFT code, 18 runs (577 atoms): 43 to 105 s each on one H100.", "relaxations with a learned potential, and not DFT, 12 runs (577 atoms): 8 to 17 s each on one shared H100.", "r²SCAN relaxation of the host after the guest has left, in the dipole's cell, with a search for lower electronic states, in our DFT code (576 atoms): 57 s on one H100.", "HSE06 single point of the defect in the dipole's cell, with a search for lower electronic states, in our DFT code, 2 runs (577 atoms): 101 to 102 s each on one H100.", "HSE06 single point of the host alone in the dipole's cell, with a search for lower electronic states, in our DFT code (576 atoms): 86 s on one H100.", "r²SCAN relaxation of carriers that the clean core traps, in the dipole's cell, with a search for lower electronic states, in our DFT code, 2 runs (576 atoms): 43 to 76 s each on one H100.", "HSE06 single point of carriers that the clean core traps, in the dipole's cell, with a search for lower electronic states, in our DFT code (576 atoms): 87 s on one H100.", "dielectric-dependent r²SCAN hybrid single point of the defect in the dipole's cell, with a search for lower electronic states, in our DFT code (577 atoms): 133 s on one H100.", "dielectric-dependent r²SCAN hybrid single point of the host alone in the dipole's cell, with a search for lower electronic states, in our DFT code (576 atoms): 116 s on one H200.", "r²SCAN relaxation of the host alone in the perfect supercell, with a search for lower electronic states, in our DFT code (576 atoms): 35 s on one H200.", "r²SCAN relaxation of the defect in the perfect supercell, with a search for lower electronic states, in our DFT code, 8 runs (577 atoms): 43 to 131 s each on one H200.", "r²SCAN relaxation of the defect in the perfect supercell, with a search for lower electronic states, in our DFT code (577 atoms): 48 s on one H100.", "HSE06 single point of the defect in the perfect supercell, with a search for lower electronic states, in our DFT code (577 atoms): 90 s on one H200.", "HSE06 single point of the host alone in the perfect supercell, with a search for lower electronic states, in our DFT code (576 atoms): 79 s on one H200.", "HSE06 single point of the defect in the perfect supercell, with a search for lower electronic states, in our DFT code (577 atoms): 99 s on one H100.", "dielectric-dependent r²SCAN hybrid single point of the defect in the perfect supercell, with a search for lower electronic states, in our DFT code (577 atoms): 122 s on one H200.", "dielectric-dependent r²SCAN hybrid single point of the host alone in the perfect supercell, with a search for lower electronic states, in our DFT code (576 atoms): 112 s on one H200."]}